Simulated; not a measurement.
{"formula": "C15H13Cl2CoN5S", "space_group": "P-1", "property": "magnetic ground state among collinear orders", "method": {"name": "r²SCAN+rVV10", "program": "dft", "known_error": "On insulators without a U in our tests, it told rightly whether a magnet has a net moment or is an antiferromagnet in 124 of 135, missed measured ordered moments by 0.4 μB on average, and gave an order to 9 of 22 that really have none. Its competing phases and elements may have used any of our builds. Put on one zero, their energies agreed within 0.13 meV per atom in nine of ten, but about one magnetic run in fifty ended in another state."}, "notes": ["The moments are spins alone, and a site's is that within a sphere whose radius is about 0.4 of its atom's shortest bond.", "A label such as Cl1 counts that element's sites, in the structure's order.", "Without a U, the gap in r²SCAN+rVV10 of a compound with moments on an open d shell can be several times too narrow."], "caution": "Some of these results are doubtful; see the notes after them.", "structure": {"cell": {"a": 8.274, "b": 8.783, "c": 13.354, "alpha": 78.03, "beta": 80.05, "gamma": 67.76}, "sites": [["Co", "2i", 0.1874, 0.1005, 0.1897], ["C", "2i", 0.0157, 0.7184, 0.2419], ["C", "2i", 0.0483, 0.7818, 0.32], ["C", "2i", 0.0892, 0.1381, 0.6112], ["C", "2i", 0.178, 0.8683, 0.8567], ["C", "2i", 0.1562, 0.2654, 0.7636], ["C", "2i", 0.2079, 0.5986, 0.6605], ["C", "2i", 0.2138, 0.3677, 0.9911], ["C", "2i", 0.2605, 0.1221, 0.6193], ["C", "2i", 0.2662, 0.682, 0.5702], ["C", "2i", 0.2963, 0.1867, 0.6959], ["C", "2i", 0.3207, 0.5263, 0.737], ["C", "2i", 0.3481, 0.8461, 0.8815], ["C", "2i", 0.4322, 0.6924, 0.5578], ["C", "2i", 0.4581, 0.379, 0.3638], ["C", "2i", 0.4864, 0.5368, 0.7272], ["N", "2i", 0.0429, 0.884, 0.8356], ["N", "2i", 0.155, 0.2803, 0.9428], ["N", "2i", 0.19, 0.3293, 0.8449], ["N", "2i", 0.2639, 0.4444, 0.8326], ["N", "2i", 0.2819, 0.4703, 0.9222], ["H", "2i", 0.0649, 0.0843, 0.552], ["H", "2i", 0.1191, 0.6598, 0.1854], ["H", "2i", 0.0767, 0.5946, 0.672], ["H", "2i", 0.181, 0.7732, 0.3247], ["H", "2i", 0.1801, 0.7414, 0.51], ["H", "2i", 0.34, 0.9424, 0.9244], ["H", "2i", 0.3673, 0.0561, 0.5669], ["H", "2i", 0.3304, 0.3673, 0.3729], ["H", "2i", 0.4012, 0.7248, 0.9289], ["H", "2i", 0.436, 0.8515, 0.8109], ["H", "2i", 0.4294, 0.1714, 0.7055], ["H", "2i", 0.4322, 0.5201, 0.21], ["H", "2i", 0.4748, 0.7583, 0.4867], ["S", "2i", 0.208, 0.3539, 0.1213], ["Cl", "2i", 0.2306, 0.0802, 0.3543], ["Cl", "2i", 0.3875, 0.8801, 0.128]], "relaxed_in": "r²SCAN+rVV10", "starting_structure": "a measured one from the Crystallography Open Database"}, "values": {"magnetic_order": "antiferromagnetic", "kind_of_order_is_decided_in_this_method": false, "net_moment_μB_per_formula_unit": 0.0, "site_moments_μB": {"Co": [2.33, -2.33], "S": [0.03, -0.03], "Cl1": [0.07, -0.07], "Cl2": [0.08, -0.08]}, "list_of_orders": [{"order": "the ground state's order (spins opposed in all of the Co–Co pairs at 6.58 Å, all at 7.19 Å, all at 7.66 Å and all at 8.40 Å)", "energy_meV_per_magnetic_atom": -0.1}, {"order": "spins opposed in all of the Co–Co pairs at 6.58 Å, all at 7.19 Å, all at 7.66 Å and none at 8.40 Å", "energy_meV_per_magnetic_atom": -0.1}, {"order": "spins opposed in none of the Co–Co pairs at 6.58 Å, all at 7.19 Å, all at 7.66 Å and all at 8.40 Å", "energy_meV_per_magnetic_atom": -0.1}, {"order": "spins opposed in none of the Co–Co pairs at 6.58 Å, all at 7.19 Å, all at 7.66 Å and none at 8.40 Å", "energy_meV_per_magnetic_atom": -0.1}, {"order": "parallel spins", "energy_meV_per_magnetic_atom": 0}]}, "ground_state": {"method": "r²SCAN+rVV10", "program": "dft", "energy_above_hull_meV_per_atom": 321}, "notes_on_the_results": {"notes": ["By their coarse meshes of k-points, the list's energies can be several meV off.", "The lowest orders that were compared lie within 1 meV per magnetic atom of each other, so in this method the crystal would order only below about 10 K, if at all, unless other pairs of spins couple more strongly.", "Its volume ends 6% smaller than in the measured structure from which it began. The calculation leaves out thermal and zero-point expansion.", "The magnetic order is undecided, since the lowest states are too close to rank with confidence. One of them has a net moment of 3.0 μB per formula unit, and the values are for another. Spins are opposed in all of the Co–Co pairs at 6.58 Å and in all at 7.19 Å. The spins form alternating (001) layers, 4.9 to 8.1 Å apart. With its spins parallel, the net moment is 3.00 μB per formula unit, which counts the spin outside the spheres too.", "This is the lowest state found from 17 collinear starts. The list's distances and energies, per Co, are from rougher runs with fewer k-points, on the structure relaxed from parallel spins. With the full k-points, and relaxed only where that promised a gain, this state lies 0.1 meV per Co below parallel spins. Relaxing this order promised next to no gain, so its structure is the one to which the parallel start relaxed. The list leaves out further states, from −0.1 up."]}}